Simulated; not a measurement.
{"formula": "La6RhGe2S14", "space_group": "P1", "property": "surface energy and band edges", "of": {"face": "(0 1 0)", "terminations": ["S, with S at 0.64 Å and La at 1.16 Å beneath it as cut", "S, with S at 0.58 Å and La at 1.12 Å beneath it as cut"]}, "method": {"name": "r²SCAN on a slab, with HSE06 for the band edges that are marked so", "program": "dft", "known_error": "Magnets with a gap are untested, and on ten faces of other crystals ionisation energies were on average 0.8 eV too low in r²SCAN and 0.4 eV off in HSE06, and up to 1.7 and 1.1 too low."}, "notes": ["The slab was started in the crystal's magnetic order, and no other was tried at the face.", "The band edges are the crystal's own, and leave out the face's states in the gap, which either side may hold.", "The moments are sizes, for each element's outermost atoms, however deep those lie. Each is within a sphere whose radius is about 0.4 of its atom's shortest bond, so a change in that bond at the face changes the value by that alone.", "The cut breaks 13.2 La–S (2.94 to 3.12 Å) bonds per nm², for the two new faces together.", "The slab's two sides differ, so its energy and stress are their means, and any pair of numbers is in the order of the terminations.", "The slab's atoms weren't shaken in DFT, so any distortion that orders the orbitals at the face may have been missed. In our tests with a U on six faces whose ions have a choice of orbitals, shaking lowered two surface energies, by 12 and 23%.", "The slab is bare and stoichiometric. A learned potential (PET-OMat) chose its cut and starting positions, from which r²SCAN relaxed it, with its middle held. A reconstruction may have been missed.", "The remaining notes are on the crystal's structure and ground state.", "r²SCAN can choose the wrong magnetic order, or give one to a crystal that really has none."], "caution": "Some of these results are doubtful; see the notes after them.", "values": {"mean_surface_energy_J_per_m2": 0.68, "ionisation_energy_eV": [4.76, 4.84], "electron_affinity_eV": [4.0, 4.08], "ionisation_energy_hse06_eV": [5.24, 5.31], "electron_affinity_hse06_eV": [3.64, 3.71], "empty_surface_states_below_conduction_bottom_eV": 0.13, "mean_tensile_surface_stress_averaged_over_directions_N_per_m": 0.8, "outer_atoms_move_out_from_slab_middle_A": [{"S": -0.07}, {"S": 0.04}], "moment_within_spheres_of_topmost_atoms_μB": [{"Rh": 0.63}, {"Rh": 0.64}], "their_moment_within_spheres_in_the_crystal_μB": [{"Rh": 0.65}, {"Rh": 0.65}]}, "structure": {"cell": {"a": 5.864, "b": 10.227, "c": 10.358, "alpha": 119.18, "beta": 90.44, "gamma": 90}, "sites": [["La", "1a", 0, 0, 0], ["La", "1a", 0.0005, 0.5823, 0.4877], ["La", "1a", 0.4948, 0.4638, 0.7231], ["La", "1a", 0.4973, 0.3524, 0.1325], ["La", "1a", 0.4992, 0.8772, 0.2357], ["La", "1a", 0.9972, 0.1073, 0.5872], ["Rh", "1a", 0.2654, 0.2303, 0.361], ["Ge", "1a", 0.413, 0.8996, 0.6937], ["Ge", "1a", 0.918, 0.5608, 0.0293], ["S", "1a", 0.0169, 0.3973, 0.621], ["S", "1a", 0.0376, 0.3129, 0.213], ["S", "1a", 0.0383, 0.9987, 0.2749], ["S", "1a", 0.2651, 0.8169, 0.469], ["S", "1a", 0.2657, 0.7519, 0.7735], ["S", "1a", 0.2665, 0.126, 0.8346], ["S", "1a", 0.2896, 0.5652, 0.0322], ["S", "1a", 0.4847, 0.4632, 0.4435], ["S", "1a", 0.4872, 0.1518, 0.5143], ["S", "1a", 0.5079, 0.0624, 0.1033], ["S", "1a", 0.7688, 0.7123, 0.9543], ["S", "1a", 0.7701, 0.3339, 0.8863], ["S", "1a", 0.7725, 0.6408, 0.2538], ["S", "1a", 0.7848, 0.8958, 0.6902]], "relaxed_in": "r²SCAN", "starting_structure": "a guess, made by putting other elements into another crystal's structure, and relaxing or resizing it with learned potentials", "slab": {"atoms": 69, "thickness_A": 26.8, "surface_cell": {"a": 5.86, "b": 10.36, "gamma": 90.4}}}, "ground_state": {"method": "r²SCAN", "program": "dft", "energy_above_hull_meV_per_atom": 1, "magnetic_order": "ferromagnetic", "kind_of_order_is_decided_in_this_method": false}, "notes_on_the_results": {"notes": ["Another cut of this face, which the learned potential puts about as low or lower, wasn't calculated to the end or failed a check.", "The remaining notes are on the crystal's structure and ground state.", "The crystal's relaxation began in space group P3 with 23 atoms in the primitive cell, and didn't keep that symmetry.", "The magnetic order is undecided, since the lowest states are too close to rank with confidence.", "Without a U, the gap in r²SCAN of a compound with moments on an open d shell can be several times too narrow.", "The ground state leaves out spin–orbit coupling, which is strong on Rh, and can change or remove the moments, and with them the order and any gap."]}, "run_times": {"this_property": ["The learned potential PET-OMat, first guess at the structure, which DFT may not use (23 atoms): 11 s on 4 vCPUs (AMD EPYC).", "The learned potential PET-OMat, screening and relaxations of candidate slabs, 3 runs (at most 96 atoms): from 2.0 min (1 face) to 6.1 min (12 faces) on 16 vCPUs (AMD EPYC), summing to 11 min.", "r²SCAN single point, 23 runs: from 29 s (23 atoms, 60 k-points, spin-polarised) to 21 min (69 atoms, 36 k-points, spin-polarised, cell with vacuum) on 16 vCPUs, summing to 2.2 h.", "r²SCAN single point, 6 runs (spin-polarised): from 3.2 min (46 atoms, 240 k-points) to 34 min (138 atoms, 30 k-points, cell with vacuum) on 32 vCPUs, summing to 1.7 h.", "r²SCAN relaxation in a fixed cell, 6 runs (spin-polarised, cell with vacuum): from 3.5 min (46 atoms, 12 k-points, 6 steps) to 13 min (92 atoms, 6 k-points, 8 steps) on 16 vCPUs (Intel Xeon), summing to 47 min.", "r²SCAN relaxation in a fixed cell (138 atoms, 6 k-points, spin-polarised, cell with vacuum, 9 steps): 6.5 min on 32 vCPUs (AMD EPYC).", "r²SCAN single point with band energies, 5 runs (spin-polarised): from 28 s (23 atoms, 12 k-points, bands at 1 k-point) to 24 min (138 atoms, 6 k-points, bands at 14 k-points, cell with vacuum) on 16 vCPUs, summing to 38 min.", "HSE06 single point with band energies (23 atoms, 12 k-points, bands at 2 k-points, spin-polarised): 78 s on 16 vCPUs (Intel Xeon).", "HSE06 single point, 3 runs (cell with vacuum): from 6.9 min to 8.5 min (both of those: 46 atoms, 6 k-points, spin-polarised) on 16 vCPUs (Intel Xeon), summing to 23 min.", "Together these used 124 vCPU-hours.", "These runs were for 6 cuts of its faces together."]}}